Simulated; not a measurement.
{"formula": "RuGa", "space_group": "Pm-3m", "property": "relaxed structure and ground state", "method": {"name": "r²SCAN+rVV10", "program": "dft", "in_general": "The crystal is relaxed with density functional theory in a plane-wave PAW code, using r²SCAN+rVV10, with spin. That is r²SCAN, a meta-GGA functional, with the nonlocal rVV10 term for dispersion forces. DFT starts from a learned potential's guess (PET-MAD or PET-OMat) where that lies near the starting structure, and from the starting structure too where the guess goes far. A few collinear magnetic orders are tried wherever a moment survives, and the relaxation keeps the starting symmetry unless such an order lowers it. All this is at 0 K, for perfectly ordered crystals, without zero-point energy, spin–orbit coupling or a Hubbard U."}, "values": {"volume_Å3_per_atom": 13.36, "density_g_per_cm3": 10.61, "formation_energy_eV_per_atom": -0.338, "cohesive_energy_eV_per_atom": 5.2, "band_gap_eV": 0.0, "magnetic_order": "none"}, "structure": {"cell": {"a": 2.99}, "sites": [["Ru", "1a", 0, 0, 0], ["Ga", "1b", 0.5, 0.5, 0.5]], "relaxed_in": "r²SCAN+rVV10", "starting_structure": "a measured one from the Crystallography Open Database", "before_relaxation": {"space_group": "Pm-3m", "cell": {"a": 3.01}, "sites": [["Ru", "1a", 0, 0, 0], ["Ga", "1b", 0.5, 0.5, 0.5]]}}, "measured": ["Measured at an unlisted temperature: a = 3.010 Å (Monatshefte für Chemie 94, 838, 1963; COD 1523920). The relaxed volume is 2.0% smaller."], "notes_on_the_results": {"notes": ["Relaxed RuGa: space group Pm-3m, 2 atoms in the primitive cell, 13.36 Å³ per atom, 10.61 g/cm³", "Neighbours: Ru has 8 Ga at 2.59 Å and 6 Ru at 2.99 Å. Ga has 8 Ru at 2.59 Å and 6 Ga at 2.99 Å.", "Formation energy: −0.338 eV per atom, from hcp Ru (space group P6_3/mmc) and α-Ga (space group Cmce).", "Magnetism: no moments.", "This is the lowest state found from five collinear starts. On the structure relaxed from parallel spins, rougher runs with fewer k-points give the states these energies in meV per Ru: parallel (0.2 μB on Ru), −0.8; no moments, 0. With each relaxed and with the full k-points, none of them keeps its moments.", "Band gap (r²SCAN+rVV10): none, so it is a metal. The density of states at the Fermi level, averaged over about 0.1 eV, is 0.86 per eV per atom."]}, "run_times": {"this_calculation": ["r²SCAN+rVV10 single point, 8 runs: from 2 s (2 atoms, 2,048 k-points, light settings) to 33 s (4 atoms, 1,024 k-points, spin-polarised, light settings) on 4 vCPUs (Intel Xeon), summing to 89 s.", "r²SCAN+rVV10 relaxation, 2 runs (2 atoms, 4 steps): 14 s (3,456 k-points) and 18 s (8,788 k-points) on 4 vCPUs (Intel Xeon).", "r²SCAN+rVV10 relaxation, 2 runs (2 atoms, 8,788 k-points, spin-polarised, 4 steps): 10 to 14 s each on 16 vCPUs (AMD EPYC).", "r²SCAN+rVV10 single point with band energies (2 atoms, 1,458 k-points, bands at 288 k-points): 4 s on 4 vCPUs (Intel Xeon).", "Together these used 15 vCPU-minutes."]}}